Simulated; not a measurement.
{"material": "amorphous Ge₃₁Si₂₆Se₂₂Te₂₁", "family": "selector and phase-change alloys", "design": {"base": "Te", "second": "Si", "second_percent": 26, "third": "Ge", "third_percent": 31, "fourth": "Se", "fourth_percent": 22}, "nominal_atomic_percent": {"Ge": 31.0, "Se": 22.0, "Si": 26.0, "Te": 21.0}, "method": "One cell of this glass, which learned potentials quenched from the melt and DFT then relaxed. One cell's values scatter about the glass's. The melts were cooled under a load, which was chosen to bring six trial glasses near their measured densities. So fast a quench leaves more disorder than a real glass has, and the composition may really crystallise or unmix. VASP then calculated the cells in r²SCAN+rVV10 at one k-point, without spin. A cell counts as relaxed if no force is over 0.15 eV/Å. A learned potential proposes how the ions follow a strain or a field, and directions in which it slides are pinned. That can leave one cell's modulus a fifth too high. The moduli are Voigt's averages, an upper bound. Neighbours are counted within 0.4 Å of the sum of their covalent radii but not across four-membered rings, and their means are over the atoms. The mean bond length averages each kind of bond's median. The formation energy is from the elements' crystals and molecules, whose runs had their own cutoff and k-meshes, with no correction. The electrons' responses are plain r²SCAN's. The spectrum is of independent electrons on a finer mesh, with the empty bands raised by HSE06's shift. Tauc's line is fitted where α is 100,000 to 400,000 per cm. The index is at 1550 nm, from that spectrum alone. The index leaves out the defects' absorption, below the Tauc gap or under 0.25 eV in r²SCAN. A nearly gapless cell's index can be a fifth from the others'.", "check_against_measurements": {"summary": "Against measurements on chalcogenide films and glasses, this method's mean error, and its root-mean-square error in a change, were: density 3% low and 4% (32 cases, and 1 with no value); Young's modulus 14% low and 20% (32 cases); index 7% high and 11% (18 cases); dielectric constant κ 4% high and 24% (8 cases, and 2 with no value); Tauc gap 22% low and 29% (27 cases). Over amorphous materials of all sorts, they were 1% high and 2% for 50 bond lengths, and 1% high and 13% for 53 coordination numbers. Between like materials the Tauc gap did no better than predicting no change. There were too few cases to judge dielectric constant κ. No formation energy or thermal conductivity was compared.", "properties": {"density": {"bar": "met", "least_change_taken_as_resolved": "10%"}, "Young's modulus": {"bar": "missed, with an error in a change of 20%, against a bar of 13% and 44% for predicting no change", "least_change_taken_as_resolved": "22%"}, "refractive index": {"bar": "missed, with an error in a change of 11%, against a bar of 3.5% and 22% for predicting no change", "least_change_taken_as_resolved": "13%"}, "mean bond length": {"bar": "missed, with an error in a change of 2.7% among films, against a bar of 2% and 22% for predicting no change", "least_change_taken_as_resolved": "4%"}, "mean coordination number": {"bar": "missed, with an error in a change of 13% (15% among films), against a bar of 10% and 69% for predicting no change", "least_change_taken_as_resolved": "17%"}}, "failed": {"Tauc gap, between like materials": "an error in a change of 29%, against a bar of 9% and 24% for predicting no change"}}, "atoms_in_the_cell": {"Ge": 31, "Se": 22, "Si": 26, "Te": 21}, "density_g_per_cm3": 4.396, "youngs_modulus_gpa": 35.552, "mean_coordination": 3.18, "mean_bond_length_angstrom": 2.501, "formation_energy_ev_per_atom": -0.008, "static_dielectric_constant": 16.086, "refractive_index": 3.674, "tauc_gap_ev": 0.854, "bulk_modulus_gpa": 26.48, "shear_modulus_gpa": 13.929, "electronic_dielectric_constant": 11.594, "hse06_gap_between_levels_at_gamma_ev": 0.951, "failures": [], "structure_from_the_learned_potential": {"cubic_cell_side_angstrom": 14.152, "positions_angstrom": {"Ge": [[9.476, 11.617, 13.697], [8.196, 2.203, 0.162], [4.586, 13.902, 13.276], [11.139, 11.135, 3.799], [3.597, 9.729, 6.163], [8.697, 11.211, 4.317], [2.55, 8.036, 8.029], [0.243, 5.754, 3.249], [1.761, 5.868, 9.06], [6.213, 5.428, 13.316], [10.617, 5.187, 12.435], [0.183, 3.651, 4.59], [5.186, 6.876, 9.641], [7.084, 5.142, 9.694], [12.773, 9.236, 5.068], [6.436, 0.045, 4.352], [10.568, 6.472, 2.98], [0.884, 4.686, 0.932], [10.773, 1.721, 0.752], [0.956, 8.161, 5.939], [1.499, 5.525, 12.757], [3.776, 4.825, 10.03], [1.177, 1.466, 3.639], [2.14, 9.28, 2.548], [5.777, 1.55, 0.262], [3.003, 3.764, 12.071], [3.399, 2.697, 3.324], [3.034, 11.358, 8.18], [5.091, 1.103, 2.581], [5.243, 7.411, 12.127], [11.493, 4.57, 9.314]], "Se": [[3.497, 13.391, 2.406], [6.596, 7.085, 2.642], [4.48, 3.903, 5.12], [10.878, 4.065, 3.288], [8.265, 1.623, 4.673], [0.13, 6.108, 10.847], [13.402, 0.607, 6.619], [5.4, 0.186, 11.032], [13.484, 8.039, 0.995], [7.648, 3.652, 2.098], [14.089, 11.943, 1.283], [10.687, 13.619, 9.405], [8.107, 5.472, 5.721], [2.191, 7.083, 4.013], [9.349, 6.21, 9.24], [10.705, 10.354, 1.472], [10.362, 2.601, 8.455], [8.147, 13.206, 0.916], [9.983, 8.719, 6.568], [4.477, 9.803, 3.343], [11.841, 3.403, 13.428], [2.537, 10.961, 12.939]], "Si": [[9.965, 0.311, 5.412], [12.8, 10.176, 0.537], [7.151, 12.408, 2.843], [2.187, 0.414, 13.472], [2.017, 1.669, 11.497], [8.382, 7.059, 4.052], [6.731, 10.855, 8.576], [11.392, 1.797, 6.585], [2.4, 13.737, 8.396], [12.038, 3.672, 5.228], [4.983, 11.64, 2.095], [3.335, 2.844, 6.738], [4.4, 2.902, 8.779], [8.16, 9.082, 5.202], [4.663, 3.642, 13.784], [9.662, 6.501, 6.994], [8.982, 12.503, 6.349], [0.929, 12.566, 13.415], [0.079, 0.142, 8.711], [13.116, 12.453, 11.996], [12.789, 12.723, 9.64], [10.152, 11.696, 8.272], [4.635, 11.502, 13.892], [3.596, 0.976, 9.902], [7.513, 5.674, 1.114], [12.757, 7.575, 3.165]], "Te": [[12.558, 9.991, 12.222], [9.729, 6.772, 0.479], [0.656, 1.971, 0.893], [3.025, 0.42, 6.076], [12.102, 5.758, 6.744], [6.338, 9.653, 13.194], [3.514, 4.771, 1.663], [2.96, 7.577, 13.413], [1.255, 9.848, 9.388], [11.123, 13.711, 13.076], [12.466, 10.633, 8.234], [8.75, 10.367, 9.922], [6.865, 2.974, 8.255], [6.277, 8.888, 6.943], [13.836, 1.881, 10.535], [11.524, 13.741, 3.527], [0.953, 10.632, 4.691], [1.03, 3.895, 7.169], [8.086, 3.981, 12.1], [4.756, 10.741, 10.05], [6.72, 13.078, 7.364]]}}, "structure_relaxed_by_dft": {"cubic_cell_side_angstrom": 14.086, "positions_angstrom": {"Ge": [[9.391, 11.618, 13.598], [8.041, 1.944, 0.084], [4.465, 13.855, 13.23], [11.113, 11.268, 3.712], [3.629, 10.152, 6.144], [8.639, 11.184, 4.243], [2.439, 8.216, 7.495], [0.324, 5.628, 3.12], [2.03, 5.916, 8.495], [6.2, 5.391, 13.3], [10.675, 5.167, 12.517], [0.198, 3.597, 4.571], [5.312, 6.902, 9.684], [7.124, 5.094, 9.692], [12.651, 9.28, 4.826], [6.211, 14.059, 4.477], [10.547, 6.444, 3.065], [0.988, 4.631, 0.807], [10.61, 1.648, 0.81], [0.718, 8.145, 5.672], [0.88, 5.738, 12.415], [3.792, 4.891, 9.926], [1.202, 1.392, 3.782], [2.142, 9.149, 2.398], [5.574, 1.603, 0.242], [2.696, 4.059, 11.989], [3.39, 2.631, 3.326], [2.977, 11.28, 8.401], [5.057, 1.026, 2.567], [5.158, 7.369, 12.166], [11.625, 4.613, 9.361]], "Se": [[3.408, 13.229, 2.441], [6.543, 6.815, 2.76], [4.647, 3.74, 5.106], [10.807, 4.018, 3.339], [8.093, 1.569, 4.827], [0.189, 6.384, 9.851], [13.333, 0.543, 6.593], [5.386, 0.376, 11.08], [13.339, 7.956, 0.903], [7.726, 3.424, 2.111], [14.014, 11.892, 1.263], [10.644, 13.466, 9.348], [8.061, 5.452, 5.841], [2.197, 7.007, 3.966], [9.396, 6.198, 9.322], [10.609, 10.319, 1.471], [10.399, 2.628, 8.508], [8.08, 13.23, 0.946], [9.911, 8.685, 6.597], [4.521, 9.549, 3.075], [11.818, 3.338, 13.506], [2.458, 10.872, 12.837]], "Si": [[9.897, 0.345, 5.419], [12.697, 10.131, 0.525], [7.021, 12.402, 2.85], [2.091, 0.492, 13.395], [1.96, 1.835, 11.461], [8.345, 7.007, 4.131], [6.739, 10.816, 8.607], [11.333, 1.78, 6.626], [2.386, 13.654, 8.492], [11.997, 3.645, 5.263], [4.925, 11.523, 2.052], [3.485, 2.666, 6.688], [4.439, 2.882, 8.776], [8.104, 9.075, 5.208], [4.5, 3.697, 13.62], [9.638, 6.478, 7.072], [9.026, 12.406, 6.308], [0.917, 12.523, 13.329], [0.083, 0.154, 8.698], [13.062, 12.379, 11.931], [12.772, 12.621, 9.583], [10.189, 11.536, 8.197], [4.561, 11.438, 13.803], [3.539, 1.039, 9.939], [7.503, 5.46, 1.195], [12.791, 7.487, 3.119]], "Te": [[12.449, 9.934, 12.132], [9.645, 6.718, 0.564], [0.647, 1.867, 1.051], [3.184, 0.197, 6.165], [12.089, 5.722, 6.786], [6.295, 9.557, 13.203], [3.541, 4.73, 1.701], [2.814, 7.444, 13.33], [1.372, 9.475, 9.533], [11.065, 13.692, 12.954], [12.502, 10.495, 8.212], [8.772, 10.213, 9.892], [6.91, 2.887, 8.282], [6.094, 8.965, 6.867], [13.7, 1.918, 10.488], [11.447, 13.933, 3.435], [0.904, 10.629, 4.479], [1.17, 3.713, 7.094], [8.13, 4.008, 12.064], [4.854, 10.871, 10.179], [6.947, 13.088, 7.579]]}}, "run_times": ["melt and quench on a learned NEP in LAMMPS, and an anneal on PET-MAD-S 1.6, 6 runs (100 atoms): 1,159 to 1,689 s each on 4 vCPUs (AMD EPYC).", "r²SCAN+rVV10 relaxation in VASP, 6 runs (100 atoms): 347 to 2,303 s each on 16 vCPUs (AMD EPYC).", "r²SCAN response to a field in VASP, 4 runs (100 atoms): 2,263 to 4,394 s each on 16 vCPUs (AMD EPYC).", "r²SCAN+rVV10 force constants in VASP, 4 runs (100 atoms): 376 to 1,238 s each on 16 vCPUs (AMD EPYC).", "r²SCAN+rVV10 elastic constants in VASP, 6 runs (100 atoms): 773 to 1,198 s each on 16 vCPUs (AMD EPYC).", "HSE06 levels in VASP, 4 runs (100 atoms): 122 to 287 s each on 16 vCPUs (AMD EPYC).", "r²SCAN optical spectrum in VASP, 4 runs (100 atoms): 450 to 908 s each on 16 vCPUs (AMD EPYC)."]}